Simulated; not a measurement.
{"material": "TiSe on ZnTe(001)", "family": "metallic compounds on III–V and II–VI semiconductors", "design": {"semiconductor": "ZnTe", "face": "(001)", "contact": "TiSe"}, "name": "TiSe on ZnTe(001)", "semiconductor": "ZnTe", "semiconductor_face": "(001)", "contact": "TiSe", "contact_structure": "relaxed from COD 1538229", "contact_space_group": "Pnma", "spin": "none, so any magnetic order is left out", "terminating_element": null, "segregated_element": null, "method": "Periodic cells of alternating semiconductor and contact, each with two interfaces and its own orientation of the contact, which takes the strain. The learned potential PET-MAD chose each cell's endings and arrangement. Our DFT code then relaxed all but the semiconductor's middle in r²SCAN (PAW, 480 eV). A barrier joins r²SCAN's Fermi level to the bulk's HSE06 band edges through the electrostatic potential in that middle, with spin–orbit coupling in the valence edge. It and the interface energy are means of the cell's two interfaces. The interface energy is against the bulk semiconductor and the strained contact, whose strain energy is the learned potential's, at the chemical potentials given, and against the pure element for any added atoms. A relaxation has settled once its forces are under 0.12 eV/Å and the next step promises under 0.03 eV, or once they are under 0.35 eV/Å and two steps have gained under 0.03 eV.", "check_against_measurements": {"summary": "This method failed its comparison with measurements on such contacts. Against 47 published barriers of cleanly laid contacts on III–V crystals, nearly all pure metals and two on an antimony-covered face, it was 0.30 eV off (root mean square), and 0.19 eV too low on average. The difference between two contacts on one crystal was 0.22 eV off, which is worse than the 0.17 eV of predicting none, though the difference between two semiconductors under one metal did beat that. These compounds, the ordered alloys and interface energies are unchecked. So these values are this method's, and aren't known to be a real contact's.", "properties": {}}, "notes": ["every interface is clean and at 0 K; the search lets the outer 3 to 4 Å of each crystal mix, which for a reactive metal can take up most or all of the contact, as that may be only 11 Å thick", "the search is short and can miss the lowest arrangement, and the barriers have no image lowering or band bending", "the k-mesh is shifted to leave out the zone's centre, so states at a band's very edge aren't sampled; a negative barrier means that the Fermi level lies in the band, and its size is rough", "VASP supplied the band edges' small steps from the k-mesh to the true extrema, and the spin–orbit shift", "the comparison with measurements above has no II–VI crystal; in a separate one, electron barriers on ZnS, ZnTe and CdTe were nearly 0.4 eV too low"], "caution": "Some of these results are doubtful; see the notes after them.", "electron_barrier_eV": 1.35, "hole_barrier_eV": 0.61, "hse06_band_gap_eV": 1.96, "interface_energy_J_per_m2": 0.48, "values_are": "means over the cells", "cells_without_a_result": 0, "barrier_standard_error_eV": 0.15, "barrier_standard_error_is": "from the difference between a cell's two interfaces", "chemical_potentials_against_the_elements_eV": {"Zn": -0.57, "Te": -0.57, "Ti": -1.27, "Se": -1.27}, "cells": [{"contact_face": "(100)", "contact_strains_percent": [3.6, -0.2], "area_angstrom2": 112.2, "formula": "Se50Te48Ti45Zn46", "electron_barrier_eV": 1.34, "hole_barrier_eV": 0.62, "interface_energy_J_per_m2": 0.54, "rough_electron_barriers_at_the_semiconductors_upper_and_lower_faces_from_the_field_in_its_middle_eV": [1.57, 1.12], "k_mesh": [4, 2, 1], "largest_force_eV_per_angstrom": 0.056, "relaxation_settled": true, "thickest_mixed_layer_angstrom": 0.0, "contact_atoms": 95, "contact_atoms_over_3.6_angstrom_from_the_semiconductors": 83, "structure_from_the_learned_potential": {"lattice_angstrom": [[4.324, 8.647, 0.0], [-8.647, 8.647, 0.0], [-0.189, -1.108, 40.821]], "species": ["Ti", "Ti", "Ti", "Ti", "Ti", "Ti", "Ti", "Ti", "Ti", "Ti", "Se", "Se", "Se", "Se", "Se", "Se", "Se", "Se", "Se", "Se", "Ti", "Ti", "Ti", "Ti", "Ti", "Te", "Te", "Te", "Te", "Te", "Te", "Zn", "Zn", "Zn", "Zn", "Zn", "Zn", "Te", "Te", "Te", "Te", "Te", "Te", "Zn", "Zn", "Zn", "Zn", "Zn", "Zn", "Te", "Te", "Te", "Te", "Te", "Te", "Zn", "Zn", "Zn", "Zn", "Zn", "Zn", "Te", "Te", "Te", "Te", "Te", "Te", "Zn", "Zn", "Zn", "Zn", "Zn", "Zn", "Te", "Te", "Te", "Te", "Te", "Te", "Zn", "Zn", "Zn", "Zn", "Zn", "Zn", "Te", "Te", "Te", "Te", "Te", "Te", "Zn", "Zn", "Zn", "Zn", "Zn", "Zn", "Te", "Te", "Te", "Te", "Te", "Te", "Zn", "Zn", "Zn", "Zn", "Zn", "Zn", "Te", "Te", "Te", "Te", "Te", "Te", "Zn", "Zn", "Zn", "Zn", "Se", "Se", "Se", "Se", "Se", "Se", "Se", "Se", "Se", "Se", "Ti", "Ti", "Ti", "Ti", "Ti", "Ti", "Ti", "Ti", "Ti", "Ti", "Se", "Se", "Se", "Se", "Se", "Se", "Se", "Se", "Se", "Se", "Ti", "Ti", "Ti", "Ti", "Ti", "Ti", "Ti", "Ti", "Ti", "Ti", "Se", "Se", "Se", "Se", "Se", "Se", "Se", "Se", "Se", "Se", "Ti", "Ti", "Ti", "Ti", "Ti", "Ti", "Ti", "Ti", "Ti", "Ti", "Se", "Se", "Se", "Se", "Se", "Se", "Se", "Se", "Se", "Se"], "cartesian_positions_angstrom": [[-1.617, 2.71, -14.747], [3.576, 7.869, -14.772], [-4.019, 12.894, -14.839], [-3.304, 9.633, -14.804], [-2.434, 6.068, -14.783], [1.582, 5.464, -14.744], [-5.302, 7.218, -14.714], [-6.079, 10.454, -14.762], [0.821, 8.813, -14.682], [-0.128, 12.306, -14.7], [-1.518, 8.182, -13.561], [-0.633, 4.774, -13.419], [-2.373, 11.627, -13.5], [-5.83, 12.477, -13.243], [-3.317, 15.103, -13.446], [0.155, 1.328, -13.398], [0.992, 10.786, -13.011], [1.931, 7.207, -12.929], [-4.178, 5.618, -12.965], [-4.886, 9.075, -12.904], [0.228, 8.735, -11.78], [-6.682, 10.542, -11.783], [-1.952, 6.239, -11.849], [-4.384, 16.751, -11.748], [-6.053, 6.954, -11.649], [-2.019, 8.504, -10.072], [-2.151, 13.312, -10.126], [-6.595, 12.808, -10.027], [-2.178, 4.329, -9.965], [2.259, 8.944, -9.873], [-6.654, 8.761, -9.716], [-4.347, 12.98, -8.663], [-0.07, 13.015, -8.536], [-0.009, 4.3, -8.464], [-0.01, 8.598, -8.328], [-4.165, 8.652, -8.31], [4.206, 8.621, -8.072], [-0.012, 2.219, -6.816], [0.018, 6.433, -6.873], [-0.013, 10.853, -6.935], [-4.315, 6.47, -6.888], [-4.292, 10.873, -6.95], [-4.344, 15.01, -6.872], [-6.486, 6.486, -5.35], [-6.486, 10.809, -5.35], [2.162, 6.486, -5.35], [-2.162, 2.162, -5.35], [-2.162, 6.486, -5.35], [-2.162, 10.809, -5.35], [-6.486, 8.647, -3.822], [-6.486, 12.971, -3.822], [2.162, 8.647, -3.822], [-2.162, 4.324, -3.822], [-2.162, 8.647, -3.822], [-2.162, 12.971, -3.822], [-4.324, 4.324, -2.293], [-4.324, 8.647, -2.293], [-4.324, 12.971, -2.293], [4.324, 8.647, -2.293], [0.0, 4.324, -2.293], [0.0, 8.647, -2.293], [-4.324, 6.486, -0.764], [-4.324, 10.809, -0.764], [-4.324, 15.133, -0.764], [0.0, 2.162, -0.764], [0.0, 6.486, -0.764], [0.0, 10.809, -0.764], [-2.162, 2.162, 0.764], [-2.162, 6.486, 0.764], [-2.162, 10.809, 0.764], [-6.486, 6.486, 0.764], [-6.486, 10.809, 0.764], [2.162, 6.486, 0.764], [-2.162, 4.324, 2.293], [-2.162, 8.647, 2.293], [-2.162, 12.971, 2.293], [-6.486, 8.647, 2.293], [-6.486, 12.971, 2.293], [2.162, 8.647, 2.293], [4.324, 8.647, 3.822], [0.0, 4.324, 3.822], [0.0, 8.647, 3.822], [0.0, 12.971, 3.822], [-4.324, 8.647, 3.822], [-4.324, 12.971, 3.822], [0.0, 2.162, 5.35], [0.0, 6.486, 5.35], [0.0, 10.809, 5.35], [-4.324, 6.486, 5.35], [-4.324, 10.809, 5.35], [-4.324, 15.133, 5.35], [-6.487, 6.473, 6.877], [-6.481, 10.78, 6.872], [2.158, 6.514, 6.873], [2.162, 10.816, 6.875], [-2.156, 6.47, 6.881], [-2.168, 10.828, 6.882], [2.16, 4.322, 8.353], [-2.168, 8.648, 8.391], [-6.526, 8.622, 8.409], [2.198, 8.669, 8.411], [-2.179, 4.313, 8.418], [-2.151, 12.98, 8.429], [0.011, 8.817, 9.879], [0.024, 4.148, 9.879], [-4.346, 8.463, 9.883], [-4.357, 13.131, 9.89], [-4.321, 4.326, 10.019], [-8.646, 8.652, 10.04], [0.035, 6.474, 11.254], [-4.382, 10.795, 11.263], [0.21, 10.821, 11.574], [-4.236, 15.137, 11.587], [-4.538, 6.466, 11.593], [-0.098, 2.162, 11.596], [-2.133, 10.779, 12.451], [-2.196, 6.559, 12.476], [2.141, 6.455, 12.732], [-6.485, 10.902, 12.76], [-1.77, 7.083, 14.839], [-2.554, 10.539, 14.861], [-0.916, 3.628, 14.88], [-0.019, 0.163, 14.899], [-3.418, 13.991, 14.923], [-6.06, 11.386, 15.11], [1.779, 6.238, 15.131], [-5.163, 7.941, 15.153], [-4.31, 4.471, 15.16], [0.872, 9.677, 15.157], [-1.297, 1.693, 16.434], [-3.81, 12.025, 16.443], [-4.657, 15.515, 16.458], [-2.98, 8.587, 16.458], [-2.157, 5.152, 16.456], [0.059, 7.659, 16.467], [0.912, 4.15, 16.459], [-1.571, 14.547, 16.489], [-6.807, 9.277, 16.486], [-0.74, 11.073, 16.518], [-5.485, 13.442, 17.935], [2.297, 8.256, 17.956], [-4.603, 10.014, 17.963], [-2.88, 3.092, 17.991], [-3.725, 6.56, 18.003], [-2.029, 12.583, 18.25], [-7.21, 7.385, 18.263], [0.559, 2.202, 18.211], [-0.299, 5.675, 18.208], [-1.171, 9.123, 18.25], [-2.618, 4.993, 19.673], [-3.492, 8.475, 19.672], [-4.36, 11.911, 19.659], [-5.231, 15.352, 19.646], [2.565, 10.172, 19.652], [-5.479, 6.02, 19.717], [-6.349, 9.49, 19.704], [1.433, 4.289, 19.691], [0.574, 7.737, 19.704], [-0.3, 11.218, 19.717], [-1.735, 7.075, 21.081], [-2.603, 10.544, 21.094], [-3.478, 13.998, 21.082], [-0.02, 0.154, 21.076], [-0.872, 3.616, 21.092], [-4.341, 4.483, 21.468], [-5.213, 7.945, 21.46], [-6.078, 11.402, 21.458], [1.712, 6.2, 21.46], [0.848, 9.668, 21.453], [-2.006, 5.178, 22.849], [-2.831, 8.61, 22.845], [-3.714, 12.11, 22.851], [-4.6, 15.542, 22.847], [-1.124, 1.705, 22.852], [-1.784, 14.506, 22.896], [-6.991, 9.31, 22.9], [0.825, 4.099, 22.911], [-0.043, 7.587, 22.897], [-0.912, 11.038, 22.913], [-3.763, 6.546, 24.278], [-4.626, 9.971, 24.2], [-5.476, 13.454, 24.308], [2.293, 8.293, 24.283], [-2.916, 3.072, 24.275], [-1.984, 12.632, 24.635], [-7.23, 7.395, 24.639], [0.563, 2.199, 24.674], [-0.28, 5.68, 24.61], [-1.129, 9.123, 24.639]]}, "structure_relaxed_in_r2scan": {"lattice_angstrom": [[4.324, 8.647, 0.0], [-8.647, 8.647, 0.0], [-0.188, -1.127, 40.85]], "species": ["Ti", "Ti", "Ti", "Ti", "Ti", "Ti", "Ti", "Ti", "Ti", "Ti", "Se", "Se", "Se", "Se", "Se", "Se", "Se", "Se", "Se", "Se", "Ti", "Ti", "Ti", "Ti", "Ti", "Te", "Te", "Te", "Te", "Te", "Te", "Zn", "Zn", "Zn", "Zn", "Zn", "Zn", "Te", "Te", "Te", "Te", "Te", "Te", "Zn", "Zn", "Zn", "Zn", "Zn", "Zn", "Te", "Te", "Te", "Te", "Te", "Te", "Zn", "Zn", "Zn", "Zn", "Zn", "Zn", "Te", "Te", "Te", "Te", "Te", "Te", "Zn", "Zn", "Zn", "Zn", "Zn", "Zn", "Te", "Te", "Te", "Te", "Te", "Te", "Zn", "Zn", "Zn", "Zn", "Zn", "Zn", "Te", "Te", "Te", "Te", "Te", "Te", "Zn", "Zn", "Zn", "Zn", "Zn", "Zn", "Te", "Te", "Te", "Te", "Te", "Te", "Zn", "Zn", "Zn", "Zn", "Zn", "Zn", "Te", "Te", "Te", "Te", "Te", "Te", "Zn", "Zn", "Zn", "Zn", "Se", "Se", "Se", "Se", "Se", "Se", "Se", "Se", "Se", "Se", "Ti", "Ti", "Ti", "Ti", "Ti", "Ti", "Ti", "Ti", "Ti", "Ti", "Se", "Se", "Se", "Se", "Se", "Se", "Se", "Se", "Se", "Se", "Ti", "Ti", "Ti", "Ti", "Ti", "Ti", "Ti", "Ti", "Ti", "Ti", "Se", "Se", "Se", "Se", "Se", "Se", "Se", "Se", "Se", "Se", "Ti", "Ti", "Ti", "Ti", "Ti", "Ti", "Ti", "Ti", "Ti", "Ti", "Se", "Se", "Se", "Se", "Se", "Se", "Se", "Se", "Se", "Se"], "cartesian_positions_angstrom": [[-1.625, 2.716, -14.749], [3.586, 7.885, -14.809], [-4.044, 12.902, -14.853], [-3.306, 9.62, -14.826], [-2.42, 6.102, -14.796], [1.608, 5.448, -14.776], [-5.289, 7.2, -14.757], [-6.097, 10.525, -14.808], [0.806, 8.871, -14.73], [-0.143, 12.319, -14.712], [-1.516, 8.201, -13.559], [-0.634, 4.802, -13.436], [-2.4, 11.634, -13.522], [-5.841, 12.478, -13.225], [-3.336, 15.101, -13.426], [0.106, 1.334, -13.32], [0.962, 10.799, -13.005], [1.911, 7.244, -13.011], [-4.157, 5.656, -12.974], [-4.967, 9.065, -12.992], [0.233, 8.713, -11.801], [-6.679, 10.48, -11.772], [-1.939, 6.261, -11.834], [-4.327, 16.719, -11.726], [-6.046, 7.002, -11.668], [-2.004, 8.508, -10.053], [-2.16, 13.303, -10.172], [-6.605, 12.8, -10.03], [-2.177, 4.307, -9.99], [2.235, 8.872, -9.869], [-6.613, 8.742, -9.688], [-4.341, 12.987, -8.693], [-0.08, 13.033, -8.586], [-0.022, 4.302, -8.477], [-0.013, 8.602, -8.288], [-4.162, 8.645, -8.252], [4.2, 8.621, -8.086], [-0.017, 2.216, -6.816], [0.015, 6.427, -6.862], [-0.017, 10.868, -6.936], [-4.311, 6.448, -6.88], [-4.284, 10.887, -6.946], [-4.346, 15.007, -6.875], [-6.486, 6.486, -5.35], [-6.486, 10.809, -5.35], [2.162, 6.486, -5.35], [-2.162, 2.162, -5.35], [-2.162, 6.486, -5.35], [-2.162, 10.809, -5.35], [-6.486, 8.647, -3.822], [-6.486, 12.971, -3.822], [2.162, 8.647, -3.822], [-2.162, 4.324, -3.822], [-2.162, 8.647, -3.822], [-2.162, 12.971, -3.822], [-4.324, 4.324, -2.293], [-4.324, 8.647, -2.293], [-4.324, 12.971, -2.293], [4.324, 8.647, -2.293], [0.0, 4.324, -2.293], [0.0, 8.647, -2.293], [-4.324, 6.486, -0.764], [-4.324, 10.809, -0.764], [-4.324, 15.133, -0.764], [0.0, 2.162, -0.764], [0.0, 6.486, -0.764], [0.0, 10.809, -0.764], [-2.162, 2.162, 0.764], [-2.162, 6.486, 0.764], [-2.162, 10.809, 0.764], [-6.486, 6.486, 0.764], [-6.486, 10.809, 0.764], [2.162, 6.486, 0.764], [-2.162, 4.324, 2.293], [-2.162, 8.647, 2.293], [-2.162, 12.971, 2.293], [-6.486, 8.647, 2.293], [-6.486, 12.971, 2.293], [2.162, 8.647, 2.293], [4.324, 8.647, 3.822], [0.0, 4.324, 3.822], [0.0, 8.647, 3.822], [0.0, 12.971, 3.822], [-4.324, 8.647, 3.822], [-4.324, 12.971, 3.822], [0.0, 2.162, 5.35], [0.0, 6.486, 5.35], [0.0, 10.809, 5.35], [-4.324, 6.486, 5.35], [-4.324, 10.809, 5.35], [-4.324, 15.133, 5.35], [-6.487, 6.473, 6.882], [-6.479, 10.777, 6.878], [2.156, 6.518, 6.878], [2.162, 10.819, 6.88], [-2.154, 6.469, 6.886], [-2.171, 10.831, 6.888], [2.162, 4.323, 8.348], [-2.169, 8.649, 8.388], [-6.519, 8.621, 8.41], [2.196, 8.673, 8.409], [-2.181, 4.314, 8.418], [-2.149, 12.982, 8.428], [0.005, 8.836, 9.875], [0.027, 4.141, 9.872], [-4.338, 8.456, 9.888], [-4.36, 13.15, 9.886], [-4.323, 4.328, 10.022], [-8.646, 8.653, 10.036], [0.032, 6.482, 11.237], [-4.378, 10.807, 11.259], [0.206, 10.827, 11.576], [-4.227, 15.148, 11.579], [-4.534, 6.465, 11.59], [-0.118, 2.161, 11.577], [-2.139, 10.801, 12.474], [-2.186, 6.551, 12.484], [2.138, 6.459, 12.718], [-6.499, 10.919, 12.736], [-1.766, 7.063, 14.851], [-2.573, 10.515, 14.876], [-0.895, 3.628, 14.89], [-0.024, 0.163, 14.856], [-3.43, 13.966, 14.93], [-6.064, 11.374, 15.094], [1.787, 6.242, 15.118], [-5.156, 7.937, 15.195], [-4.322, 4.461, 15.207], [0.874, 9.674, 15.196], [-1.266, 1.66, 16.436], [-3.825, 12.008, 16.467], [-4.638, 15.536, 16.466], [-2.937, 8.576, 16.493], [-2.139, 5.155, 16.477], [0.05, 7.654, 16.476], [0.936, 4.16, 16.459], [-1.597, 14.569, 16.478], [-6.839, 9.262, 16.481], [-0.77, 11.042, 16.521], [-5.482, 13.45, 17.942], [2.322, 8.241, 17.982], [-4.601, 10.01, 17.98], [-2.855, 3.079, 17.998], [-3.717, 6.55, 18.023], [-2.031, 12.585, 18.249], [-7.214, 7.391, 18.266], [0.581, 2.206, 18.19], [-0.273, 5.675, 18.198], [-1.16, 9.119, 18.272], [-2.645, 4.963, 19.684], [-3.532, 8.457, 19.685], [-4.393, 11.92, 19.672], [-5.255, 15.32, 19.681], [2.536, 10.151, 19.674], [-5.46, 6.034, 19.739], [-6.32, 9.487, 19.724], [1.47, 4.315, 19.724], [0.595, 7.744, 19.724], [-0.27, 11.208, 19.717], [-1.737, 7.053, 21.08], [-2.601, 10.537, 21.084], [-3.471, 13.989, 21.091], [-0.017, 0.146, 21.079], [-0.862, 3.6, 21.074], [-4.349, 4.472, 21.475], [-5.22, 7.94, 21.489], [-6.08, 11.395, 21.477], [1.709, 6.2, 21.496], [0.845, 9.662, 21.477], [-1.981, 5.138, 22.844], [-2.823, 8.612, 22.834], [-3.696, 12.09, 22.853], [-4.581, 15.54, 22.851], [-1.117, 1.707, 22.845], [-1.803, 14.498, 22.907], [-7.011, 9.31, 22.904], [0.801, 4.084, 22.91], [-0.07, 7.582, 22.898], [-0.929, 11.053, 22.908], [-3.747, 6.534, 24.272], [-4.625, 9.972, 24.208], [-5.459, 13.45, 24.308], [2.305, 8.295, 24.3], [-2.909, 3.069, 24.293], [-1.987, 12.628, 24.642], [-7.237, 7.399, 24.658], [0.553, 2.192, 24.675], [-0.27, 5.677, 24.611], [-1.129, 9.136, 24.618]]}}, {"contact_face": "(010)", "contact_strains_percent": [-2.0, -5.3], "area_angstrom2": 37.4, "formula": "Se16Te16Ti14Zn15", "electron_barrier_eV": 1.49, "hole_barrier_eV": 0.47, "interface_energy_J_per_m2": 0.29, "rough_electron_barriers_at_the_semiconductors_upper_and_lower_faces_from_the_field_in_its_middle_eV": [1.28, 1.71], "k_mesh": [4, 4, 1], "largest_force_eV_per_angstrom": 0.087, "relaxation_settled": true, "thickest_mixed_layer_angstrom": 0.0, "contact_atoms": 30, "contact_atoms_over_3.6_angstrom_from_the_semiconductors": 23, "structure_from_the_learned_potential": {"lattice_angstrom": [[4.324, 4.324, 0.0], [-4.324, 4.324, 0.0], [4.309, 0.069, 38.54]], "species": ["Ti", "Ti", "Se", "Se", "Se", "Se", "Ti", "Te", "Te", "Zn", "Zn", "Te", "Te", "Zn", "Zn", "Te", "Te", "Zn", "Zn", "Te", "Te", "Zn", "Zn", "Te", "Te", "Zn", "Zn", "Te", "Te", "Zn", "Zn", "Te", "Te", "Zn", "Zn", "Te", "Te", "Zn", "Ti", "Se", "Se", "Se", "Se", "Ti", "Ti", "Ti", "Ti", "Se", "Se", "Se", "Se", "Ti", "Ti", "Ti", "Ti", "Se", "Se", "Se", "Se", "Ti", "Ti"], "cartesian_positions_angstrom": [[2.074, 6.466, -13.81], [0.145, 0.219, -13.769], [1.897, 3.908, -13.787], [-1.628, 4.718, -13.742], [0.355, 6.916, -12.072], [-0.358, 1.912, -12.029], [-2.171, 6.455, -11.748], [2.138, 4.192, -9.938], [-2.136, 4.503, -9.892], [4.299, 4.319, -8.43], [0.025, 4.322, -8.39], [-0.013, 2.152, -6.874], [0.015, 6.494, -6.871], [2.162, 6.486, -5.35], [2.162, 2.162, -5.35], [-2.162, 4.324, -3.822], [2.162, 4.324, -3.822], [4.324, 4.324, -2.293], [0.0, 4.324, -2.293], [0.0, 2.162, -0.764], [0.0, 6.486, -0.764], [2.162, 6.486, 0.764], [2.162, 2.162, 0.764], [-2.162, 4.324, 2.293], [2.162, 4.324, 2.293], [4.324, 4.324, 3.822], [0.0, 4.324, 3.822], [0.0, 2.162, 5.35], [0.0, 6.486, 5.35], [2.163, 6.484, 6.845], [2.16, 2.161, 6.893], [-2.182, 4.285, 8.402], [2.179, 4.359, 8.402], [-0.003, 4.34, 9.886], [-0.001, 8.619, 9.97], [0.25, 2.204, 11.444], [-0.276, 6.435, 11.484], [2.151, 6.41, 12.281], [2.021, 2.118, 13.843], [-2.354, 3.987, 13.872], [2.545, 4.644, 13.935], [0.298, 2.805, 15.552], [-0.425, 6.296, 15.583], [-4.055, 4.592, 15.583], [2.084, 6.407, 15.707], [0.242, 4.692, 17.47], [1.963, 2.106, 17.381], [-2.362, 3.943, 17.477], [2.744, 4.668, 17.475], [-0.496, 6.409, 19.238], [0.263, 2.797, 19.235], [0.322, 0.318, 19.318], [1.996, 6.328, 19.271], [0.25, 4.712, 21.001], [1.937, 2.067, 21.044], [-2.321, 3.909, 21.083], [2.726, 4.656, 21.08], [-0.448, 6.339, 22.863], [0.31, 2.788, 22.867], [0.265, 0.279, 22.87], [2.054, 6.378, 22.877]]}, "structure_relaxed_in_r2scan": {"lattice_angstrom": [[4.324, 4.324, 0.0], [-4.324, 4.324, 0.0], [4.304, 0.082, 38.537]], "species": ["Ti", "Ti", "Se", "Se", "Se", "Se", "Ti", "Te", "Te", "Zn", "Zn", "Te", "Te", "Zn", "Zn", "Te", "Te", "Zn", "Zn", "Te", "Te", "Zn", "Zn", "Te", "Te", "Zn", "Zn", "Te", "Te", "Zn", "Zn", "Te", "Te", "Zn", "Zn", "Te", "Te", "Zn", "Ti", "Se", "Se", "Se", "Se", "Ti", "Ti", "Ti", "Ti", "Se", "Se", "Se", "Se", "Ti", "Ti", "Ti", "Ti", "Se", "Se", "Se", "Se", "Ti", "Ti"], "cartesian_positions_angstrom": [[2.095, 6.463, -13.82], [0.114, 0.167, -13.759], [1.882, 3.904, -13.792], [-1.662, 4.716, -13.76], [0.354, 6.845, -12.074], [-0.309, 1.928, -12.048], [-2.149, 6.516, -11.708], [2.126, 4.214, -9.923], [-2.114, 4.482, -9.915], [4.325, 4.324, -8.44], [0.009, 4.324, -8.363], [-0.016, 2.149, -6.869], [0.018, 6.501, -6.87], [2.162, 6.486, -5.35], [2.162, 2.162, -5.35], [-2.162, 4.324, -3.822], [2.162, 4.324, -3.822], [4.324, 4.324, -2.293], [0.0, 4.324, -2.293], [0.0, 2.162, -0.764], [0.0, 6.486, -0.764], [2.162, 6.486, 0.764], [2.162, 2.162, 0.764], [-2.162, 4.324, 2.293], [2.162, 4.324, 2.293], [4.324, 4.324, 3.822], [0.0, 4.324, 3.822], [0.0, 2.162, 5.35], [0.0, 6.486, 5.35], [2.163, 6.486, 6.845], [2.16, 2.165, 6.893], [-2.18, 4.291, 8.398], [2.184, 4.362, 8.402], [-0.0, 4.351, 9.878], [0.006, 8.63, 9.977], [0.248, 2.223, 11.445], [-0.268, 6.441, 11.48], [2.156, 6.405, 12.289], [2.021, 2.125, 13.872], [-2.354, 4.004, 13.876], [2.558, 4.632, 13.945], [0.295, 2.779, 15.581], [-0.433, 6.277, 15.599], [-4.04, 4.573, 15.634], [2.077, 6.427, 15.667], [0.232, 4.709, 17.487], [1.967, 2.082, 17.392], [-2.362, 3.925, 17.476], [2.719, 4.657, 17.465], [-0.485, 6.4, 19.254], [0.264, 2.792, 19.23], [0.325, 0.318, 19.287], [2.004, 6.313, 19.276], [0.254, 4.72, 21.025], [1.92, 2.074, 21.053], [-2.328, 3.923, 21.067], [2.726, 4.645, 21.073], [-0.458, 6.343, 22.856], [0.284, 2.786, 22.857], [0.28, 0.277, 22.858], [2.038, 6.363, 22.837]]}}, {"contact_face": "(001)", "contact_strains_percent": [3.0, -3.0], "area_angstrom2": 112.2, "formula": "Se40Te49Ti39Zn42", "electron_barrier_eV": 1.2, "hole_barrier_eV": 0.76, "interface_energy_J_per_m2": 0.61, "rough_electron_barriers_at_the_semiconductors_upper_and_lower_faces_from_the_field_in_its_middle_eV": [1.53, 0.88], "k_mesh": [4, 2, 1], "largest_force_eV_per_angstrom": 0.059, "relaxation_settled": true, "thickest_mixed_layer_angstrom": 0.0, "contact_atoms": 79, "contact_atoms_over_3.6_angstrom_from_the_semiconductors": 62, "structure_from_the_learned_potential": {"lattice_angstrom": [[4.324, 8.647, 0.0], [-8.647, 8.647, 0.0], [0.646, 2.607, 37.511]], "species": ["Ti", "Ti", "Ti", "Ti", "Ti", "Ti", "Ti", "Ti", "Ti", "Ti", "Se", "Se", "Se", "Se", "Se", "Se", "Se", "Se", "Se", "Se", "Ti", "Ti", "Ti", "Ti", "Ti", "Te", "Te", "Te", "Te", "Te", "Te", "Te", "Zn", "Zn", "Zn", "Zn", "Zn", "Zn", "Te", "Te", "Te", "Te", "Te", "Te", "Zn", "Zn", "Zn", "Zn", "Zn", "Zn", "Te", "Te", "Te", "Te", "Te", "Te", "Zn", "Zn", "Zn", "Zn", "Zn", "Zn", "Te", "Te", "Te", "Te", "Te", "Te", "Zn", "Zn", "Zn", "Zn", "Zn", "Zn", "Te", "Te", "Te", "Te", "Te", "Te", "Zn", "Zn", "Zn", "Zn", "Zn", "Zn", "Te", "Te", "Te", "Te", "Te", "Te", "Zn", "Zn", "Zn", "Zn", "Zn", "Zn", "Te", "Te", "Te", "Te", "Te", "Te", "Zn", "Zn", "Zn", "Zn", "Zn", "Zn", "Te", "Te", "Te", "Te", "Te", "Te", "Ti", "Ti", "Ti", "Ti", "Se", "Se", "Se", "Se", "Se", "Se", "Se", "Se", "Se", "Se", "Ti", "Ti", "Ti", "Ti", "Ti", "Ti", "Ti", "Ti", "Ti", "Ti", "Se", "Se", "Se", "Se", "Se", "Se", "Se", "Se", "Se", "Se", "Ti", "Ti", "Ti", "Ti", "Ti", "Ti", "Ti", "Ti", "Ti", "Ti", "Se", "Se", "Se", "Se", "Se", "Se", "Se", "Se", "Se", "Se"], "cartesian_positions_angstrom": [[-0.234, 8.832, -15.275], [-7.139, 10.576, -15.214], [0.638, 5.342, -15.213], [-1.059, 12.305, -15.223], [-6.246, 7.125, -15.202], [-4.05, 11.469, -14.724], [-4.966, 14.88, -14.728], [-3.214, 7.99, -14.646], [-2.364, 4.49, -14.62], [2.801, 9.689, -14.617], [-2.897, 13.624, -13.901], [-8.1, 8.408, -13.877], [-1.193, 6.657, -13.841], [-2.039, 10.16, -13.871], [-0.345, 3.178, -13.748], [-5.739, 10.985, -12.988], [0.988, 9.125, -12.992], [1.964, 5.722, -12.949], [0.23, 12.659, -12.87], [-4.893, 7.533, -12.833], [3.082, 7.788, -12.221], [-2.197, 2.517, -12.125], [-2.916, 6.178, -12.115], [-4.628, 13.113, -12.122], [-3.742, 9.754, -12.091], [-3.704, 15.293, -10.66], [-2.735, 11.872, -10.492], [-2.31, 8.213, -10.189], [-2.058, 4.396, -10.046], [2.245, 9.172, -9.948], [-6.49, 9.507, -9.914], [-6.472, 12.406, -9.796], [-0.062, 8.645, -8.672], [-4.231, 12.83, -8.448], [-4.342, 8.718, -8.494], [4.337, 8.724, -8.354], [0.02, 4.342, -8.368], [-3.947, 4.296, -8.242], [-0.014, 2.228, -6.798], [0.02, 6.554, -6.972], [-0.038, 10.741, -6.96], [-4.37, 6.519, -6.957], [-4.284, 10.752, -6.8], [-4.31, 15.094, -6.932], [-6.486, 6.486, -5.35], [-6.486, 10.809, -5.35], [2.162, 6.486, -5.35], [-2.162, 2.162, -5.35], [-2.162, 6.486, -5.35], [-2.162, 10.809, -5.35], [-6.486, 8.647, -3.822], [-6.486, 12.971, -3.822], [2.162, 8.647, -3.822], [-2.162, 4.324, -3.822], [-2.162, 8.647, -3.822], [-2.162, 12.971, -3.822], [-4.324, 4.324, -2.293], [-4.324, 8.647, -2.293], [-4.324, 12.971, -2.293], [4.324, 8.647, -2.293], [0.0, 4.324, -2.293], [0.0, 8.647, -2.293], [-4.324, 6.486, -0.764], [-4.324, 10.809, -0.764], [-4.324, 15.133, -0.764], [0.0, 2.162, -0.764], [0.0, 6.486, -0.764], [0.0, 10.809, -0.764], [-2.162, 2.162, 0.764], [-2.162, 6.486, 0.764], [-2.162, 10.809, 0.764], [-6.486, 6.486, 0.764], [-6.486, 10.809, 0.764], [2.162, 6.486, 0.764], [-2.162, 4.324, 2.293], [-2.162, 8.647, 2.293], [-2.162, 12.971, 2.293], [-6.486, 8.647, 2.293], [-6.486, 12.971, 2.293], [2.162, 8.647, 2.293], [4.324, 8.647, 3.822], [0.0, 4.324, 3.822], [0.0, 8.647, 3.822], [0.0, 12.971, 3.822], [-4.324, 8.647, 3.822], [-4.324, 12.971, 3.822], [0.0, 2.162, 5.35], [0.0, 6.486, 5.35], [0.0, 10.809, 5.35], [-4.324, 6.486, 5.35], [-4.324, 10.809, 5.35], [-4.324, 15.133, 5.35], [-6.489, 6.431, 6.892], [-6.486, 10.719, 6.882], [2.164, 6.493, 6.882], [2.162, 10.803, 6.855], [-2.154, 6.566, 6.868], [-2.17, 10.861, 6.901], [-2.146, 4.358, 8.294], [-6.429, 12.919, 8.32], [2.151, 8.668, 8.404], [-6.563, 8.558, 8.449], [-2.162, 8.713, 8.448], [-2.245, 12.976, 8.514], [0.041, 4.233, 9.766], [0.029, 12.934, 9.82], [-4.387, 8.722, 9.893], [0.021, 8.766, 9.996], [4.227, 8.528, 10.058], [-4.464, 12.942, 10.098], [-0.082, 6.418, 11.193], [0.237, 2.16, 11.349], [0.552, 11.008, 11.458], [-3.994, 6.448, 11.485], [-4.255, 10.673, 11.641], [-4.716, 15.062, 11.654], [-6.425, 11.112, 13.274], [1.543, 6.286, 13.338], [-0.165, 12.939, 13.334], [-5.298, 7.702, 13.522], [0.552, 4.159, 14.159], [-7.324, 9.031, 14.197], [-2.152, 14.273, 14.202], [-0.269, 7.707, 14.284], [-1.274, 10.945, 14.312], [-2.709, 4.929, 15.039], [-4.524, 11.83, 15.072], [-3.522, 8.421, 15.121], [2.484, 10.164, 15.13], [3.31, 6.694, 15.188], [-4.742, 6.284, 15.901], [-5.615, 9.65, 15.938], [0.428, 11.443, 15.964], [2.197, 4.519, 15.982], [1.332, 8.008, 16.06], [-2.609, 10.638, 16.484], [-0.877, 3.642, 16.468], [-3.459, 13.977, 16.483], [-1.698, 7.1, 16.488], [-0.028, 0.225, 16.523], [-1.347, 12.776, 17.32], [-6.578, 7.548, 17.288], [-7.428, 11.031, 17.287], [0.361, 5.833, 17.318], [-0.533, 9.317, 17.332], [-2.555, 3.15, 18.345], [-3.442, 6.601, 18.316], [-4.322, 10.075, 18.327], [-5.173, 13.539, 18.354], [2.629, 8.357, 18.4], [-1.361, 5.339, 19.064], [-2.24, 8.775, 19.08], [-3.091, 12.261, 19.048], [-3.931, 15.716, 19.085], [-0.468, 1.883, 19.087], [-4.37, 4.44, 19.728], [-5.217, 7.934, 19.718], [-6.107, 11.415, 19.732], [1.657, 6.195, 19.735], [0.778, 9.668, 19.728], [-1.323, 10.926, 20.444], [-2.119, 14.397, 20.433], [-7.301, 9.216, 20.449], [0.432, 4.019, 20.473], [-0.434, 7.466, 20.466], [-2.657, 4.978, 21.49], [-3.518, 8.447, 21.51], [-4.389, 11.914, 21.497], [-5.268, 15.356, 21.482], [2.502, 10.155, 21.485]]}, "structure_relaxed_in_r2scan": {"lattice_angstrom": [[4.324, 8.647, 0.0], [-8.647, 8.647, 0.0], [0.672, 2.64, 37.489]], "species": ["Ti", "Ti", "Ti", "Ti", "Ti", "Ti", "Ti", "Ti", "Ti", "Ti", "Se", "Se", "Se", "Se", "Se", "Se", "Se", "Se", "Se", "Se", "Ti", "Ti", "Ti", "Ti", "Ti", "Te", "Te", "Te", "Te", "Te", "Te", "Te", "Zn", "Zn", "Zn", "Zn", "Zn", "Zn", "Te", "Te", "Te", "Te", "Te", "Te", "Zn", "Zn", "Zn", "Zn", "Zn", "Zn", "Te", "Te", "Te", "Te", "Te", "Te", "Zn", "Zn", "Zn", "Zn", "Zn", "Zn", "Te", "Te", "Te", "Te", "Te", "Te", "Zn", "Zn", "Zn", "Zn", "Zn", "Zn", "Te", "Te", "Te", "Te", "Te", "Te", "Zn", "Zn", "Zn", "Zn", "Zn", "Zn", "Te", "Te", "Te", "Te", "Te", "Te", "Zn", "Zn", "Zn", "Zn", "Zn", "Zn", "Te", "Te", "Te", "Te", "Te", "Te", "Zn", "Zn", "Zn", "Zn", "Zn", "Zn", "Te", "Te", "Te", "Te", "Te", "Te", "Ti", "Ti", "Ti", "Ti", "Se", "Se", "Se", "Se", "Se", "Se", "Se", "Se", "Se", "Se", "Ti", "Ti", "Ti", "Ti", "Ti", "Ti", "Ti", "Ti", "Ti", "Ti", "Se", "Se", "Se", "Se", "Se", "Se", "Se", "Se", "Se", "Se", "Ti", "Ti", "Ti", "Ti", "Ti", "Ti", "Ti", "Ti", "Ti", "Ti", "Se", "Se", "Se", "Se", "Se", "Se", "Se", "Se", "Se", "Se"], "cartesian_positions_angstrom": [[-0.274, 8.808, -15.279], [-7.197, 10.552, -15.258], [0.589, 5.345, -15.252], [-1.108, 12.284, -15.267], [-6.308, 7.124, -15.249], [-4.086, 11.478, -14.696], [-4.98, 14.834, -14.746], [-3.231, 7.943, -14.631], [-2.388, 4.497, -14.605], [2.758, 9.708, -14.617], [-2.902, 13.612, -13.912], [-8.158, 8.388, -13.919], [-1.189, 6.646, -13.844], [-2.07, 10.139, -13.884], [-0.363, 3.175, -13.762], [-5.775, 10.999, -12.978], [0.968, 9.114, -12.964], [1.956, 5.714, -12.95], [0.21, 12.67, -12.849], [-4.916, 7.569, -12.792], [3.072, 7.763, -12.21], [-2.214, 2.517, -12.128], [-2.946, 6.207, -12.13], [-4.609, 13.106, -12.111], [-3.755, 9.829, -12.073], [-3.695, 15.329, -10.7], [-2.708, 11.902, -10.481], [-2.302, 8.231, -10.194], [-2.054, 4.405, -10.057], [2.27, 9.169, -9.938], [-6.5, 9.526, -9.908], [-6.459, 12.432, -9.761], [-0.066, 8.657, -8.706], [-4.234, 12.809, -8.418], [-4.336, 8.714, -8.501], [4.352, 8.746, -8.332], [0.019, 4.354, -8.36], [-3.922, 4.293, -8.243], [-0.018, 2.237, -6.782], [0.016, 6.575, -6.971], [-0.031, 10.741, -6.959], [-4.362, 6.51, -6.953], [-4.278, 10.733, -6.788], [-4.304, 15.096, -6.933], [-6.486, 6.486, -5.35], [-6.486, 10.809, -5.35], [2.162, 6.486, -5.35], [-2.162, 2.162, -5.35], [-2.162, 6.486, -5.35], [-2.162, 10.809, -5.35], [-6.486, 8.647, -3.822], [-6.486, 12.971, -3.822], [2.162, 8.647, -3.822], [-2.162, 4.324, -3.822], [-2.162, 8.647, -3.822], [-2.162, 12.971, -3.822], [-4.324, 4.324, -2.293], [-4.324, 8.647, -2.293], [-4.324, 12.971, -2.293], [4.324, 8.647, -2.293], [0.0, 4.324, -2.293], [0.0, 8.647, -2.293], [-4.324, 6.486, -0.764], [-4.324, 10.809, -0.764], [-4.324, 15.133, -0.764], [0.0, 2.162, -0.764], [0.0, 6.486, -0.764], [0.0, 10.809, -0.764], [-2.162, 2.162, 0.764], [-2.162, 6.486, 0.764], [-2.162, 10.809, 0.764], [-6.486, 6.486, 0.764], [-6.486, 10.809, 0.764], [2.162, 6.486, 0.764], [-2.162, 4.324, 2.293], [-2.162, 8.647, 2.293], [-2.162, 12.971, 2.293], [-6.486, 8.647, 2.293], [-6.486, 12.971, 2.293], [2.162, 8.647, 2.293], [4.324, 8.647, 3.822], [0.0, 4.324, 3.822], [0.0, 8.647, 3.822], [0.0, 12.971, 3.822], [-4.324, 8.647, 3.822], [-4.324, 12.971, 3.822], [0.0, 2.162, 5.35], [0.0, 6.486, 5.35], [0.0, 10.809, 5.35], [-4.324, 6.486, 5.35], [-4.324, 10.809, 5.35], [-4.324, 15.133, 5.35], [-6.489, 6.42, 6.898], [-6.486, 10.712, 6.884], [2.165, 6.502, 6.893], [2.162, 10.807, 6.865], [-2.149, 6.561, 6.878], [-2.171, 10.853, 6.914], [-2.135, 4.36, 8.295], [-6.417, 12.914, 8.307], [2.135, 8.674, 8.41], [-6.568, 8.551, 8.442], [-2.174, 8.708, 8.454], [-2.234, 12.971, 8.529], [0.064, 4.209, 9.766], [0.046, 12.943, 9.835], [-4.406, 8.662, 9.9], [0.001, 8.79, 10.024], [4.222, 8.495, 10.047], [-4.472, 12.938, 10.1], [-0.039, 6.406, 11.176], [0.23, 2.13, 11.352], [0.573, 11.025, 11.458], [-3.897, 6.458, 11.504], [-4.237, 10.613, 11.652], [-4.678, 15.049, 11.667], [-6.42, 11.078, 13.21], [1.559, 6.306, 13.308], [-0.161, 12.991, 13.358], [-5.241, 7.859, 13.488], [0.558, 4.172, 14.123], [-7.346, 9.054, 14.197], [-2.102, 14.367, 14.187], [-0.247, 7.728, 14.267], [-1.27, 11.013, 14.308], [-2.719, 4.975, 15.083], [-4.547, 11.811, 15.087], [-3.452, 8.463, 15.107], [2.47, 10.182, 15.176], [3.29, 6.696, 15.19], [-4.74, 6.407, 15.918], [-5.587, 9.566, 15.924], [0.425, 11.491, 15.976], [2.198, 4.542, 15.946], [1.328, 8.029, 16.04], [-2.62, 10.651, 16.525], [-0.912, 3.662, 16.522], [-3.497, 13.994, 16.529], [-1.702, 7.15, 16.528], [-0.058, 0.22, 16.568], [-1.358, 12.812, 17.319], [-6.6, 7.549, 17.28], [-7.425, 11.032, 17.268], [0.354, 5.843, 17.309], [-0.514, 9.352, 17.336], [-2.583, 3.139, 18.357], [-3.44, 6.607, 18.326], [-4.334, 10.059, 18.342], [-5.203, 13.512, 18.36], [2.61, 8.33, 18.407], [-1.366, 5.31, 19.036], [-2.23, 8.78, 19.054], [-3.097, 12.244, 19.028], [-3.948, 15.67, 19.054], [-0.48, 1.859, 19.049], [-4.374, 4.445, 19.733], [-5.219, 7.904, 19.725], [-6.117, 11.389, 19.748], [1.648, 6.17, 19.743], [0.786, 9.63, 19.75], [-1.316, 10.926, 20.419], [-2.139, 14.385, 20.407], [-7.315, 9.191, 20.403], [0.41, 3.999, 20.436], [-0.455, 7.457, 20.441], [-2.662, 5.001, 21.486], [-3.531, 8.469, 21.509], [-4.389, 11.928, 21.49], [-5.277, 15.368, 21.468], [2.514, 10.176, 21.466]]}}], "notes_on_the_results": {"notes": ["in cell 3 the two interfaces together are rich in the semiconductor's anions, as the search could choose among a face's endings and add atoms; a real contact with fewer to draw on could have another barrier", "the chemical potentials given are in the middle of the range that the two crystals allow; the search could add or remove atoms at those, as if from a reservoir, and the interface energy includes what that gained; had the two crystals been their only source, with pure elements left over, the same cells would give about 1.0 J/m², or less if those elements reacted in turn", "the calculated gap is 0.2 to 0.4 eV narrower than the measured one"]}, "run_times": ["structure search with the learned potential PET-MAD, 4 runs (61 to 189 atoms): 408 to 1,114 s each on 16 vCPUs (AMD EPYC, Intel Xeon).", "r²SCAN relaxation in our DFT code, 2 runs (170 to 189 atoms): 271 to 328 s each on 60 vCPUs (AMD EPYC).", "r²SCAN single point in our DFT code (189 atoms): 1,245 s on 60 vCPUs (AMD EPYC).", "r²SCAN relaxation in our DFT code (61 atoms): 34 s on 16 vCPUs (AMD EPYC).", "r²SCAN single point in our DFT code (61 atoms): 65 s on 16 vCPUs (Intel Xeon).", "r²SCAN single point in our DFT code (170 atoms): 113 s on 60 vCPUs (AMD EPYC)."]}